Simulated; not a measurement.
{"formula": "MoFe2B", "space_group": "Cmcm", "property": "a calculation that gave no result", "of": {"calculation": "magnetocrystalline anisotropy", "settings": {"functional": "r2SCAN", "self-consistent": false}}, "method": {"name": "magnetocrystalline anisotropy, for the crystal as relaxed in r²SCAN", "program": "dft"}, "notes": ["The remaining notes are on the crystal's structure and ground state.", "r²SCAN puts the magnetic metals Cr, Fe and Co too low in energy beside many of their compounds, so one that has been made can seem unstable, most of all where that element is among its competing phases.", "r²SCAN can give a metal moments that are too large, or that the real one lacks, and can choose the wrong order."], "structure": {"cell": {"a": 3.027, "b": 8.513, "c": 6.64}, "sites": [["Mo", "4c", 0, 0.0575, 0.25], ["Fe", "8f", 0, 0.3532, 0.0532], ["B", "4c", 0, 0.7683, 0.25]], "relaxed_in": "r²SCAN", "starting_structure": "a calculated one from the Alexandria database"}, "ground_state": {"method": "r²SCAN", "program": "dft", "energy_above_hull_meV_per_atom": 93, "magnetic_order": "antiferromagnetic"}, "notes_on_the_results": {"notes": ["The anisotropy is not settled, since the spins' response to spin–orbit coupling comes out unstable. An unstable response may be the method's fault, or the calculated collinear order may be no minimum."]}, "run_times": {"this_calculation": ["r²SCAN single point with force-theorem magnetic anisotropy, stopped by an error, 3 runs (16 atoms, 216 k-points, spin-polarised): 41 to 98 s each on 16 vCPUs (AMD EPYC), summing to 3.1 min."]}}